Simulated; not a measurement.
{"formula": "Ba6RhPdAu2", "space_group": "R3", "property": "electric field gradients and quadrupole couplings", "method": {"name": "r²SCAN", "program": "our DFT code", "known_error": "These runs use's own PAW data, which differ from the ground state's."}, "notes": ["The gradients are for atoms at rest. Vzz is the tensor's principal value of largest size. A coupling is the size of eQVzz/h, for the isotope's tabulated quadrupole moment Q (Stone, IAEA, INDC(NDS)-0833, 2021). A site's number counts its element's sites in the structure's order.", "Spin–orbit coupling is left out, which can move the gradients at and beside Au. In our tests it moved some heavy elements' by next to nothing, and Bi's in Bi₂Se₃ by over half."], "caution": "Some of these results are doubtful; see the notes after them.", "values": {"sites": {"Ba1": {"Vzz_1e21_V_per_m2": 5.18, "asymmetry": 0.78, "isotope": "137Ba", "quadrupole_coupling_size_MHz": 29.6, "highest_NQR_line_MHz": 16.2}, "Ba2": {"Vzz_1e21_V_per_m2": 5.71, "asymmetry": 1.0, "isotope": "137Ba", "quadrupole_coupling_size_MHz": 32.6, "highest_NQR_line_MHz": 18.8}, "Rh": {"Vzz_1e21_V_per_m2": 0.03}, "Pd": {"Vzz_1e21_V_per_m2": -0.37, "asymmetry": 0.0, "isotope": "105Pd", "quadrupole_coupling_size_MHz": 5.96, "highest_NQR_line_MHz": 1.79}, "Au1": {"Vzz_1e21_V_per_m2": -5.68, "asymmetry": 0.0, "Vzz_axis": "along c", "isotope": "197Au", "quadrupole_coupling_size_MHz": 75.2, "highest_NQR_line_MHz": 37.6}, "Au2": {"Vzz_1e21_V_per_m2": -6.47, "asymmetry": 0.0, "Vzz_axis": "along c", "isotope": "197Au", "quadrupole_coupling_size_MHz": 85.6, "highest_NQR_line_MHz": 42.8}}}, "structure": {"cell": {"a": 7.965, "c": 22.399}, "sites": [["Ba", "9b", 0.0054, 0.3615, 0], ["Ba", "9b", 0.0312, 0.6855, 0.837], ["Rh", "3a", 0, 0, 0.256], ["Pd", "3a", 0, 0, 0.7542], ["Au", "3a", 0, 0, 0.0738], ["Au", "3a", 0, 0, 0.5765]], "relaxed_in": "r²SCAN", "starting_structure": "a calculated one from the Alexandria database"}, "ground_state": {"method": "r²SCAN", "program": "our DFT code", "energy_above_hull_meV_per_atom": 45, "magnetic_order": "none"}, "notes_on_the_results": {"notes": ["By Löwdin's projections in our DFT code, Au1's d orbitals hold 9.72 electrons, and dxy + dx²−y² − (dxz + dyz)/2 − dz² is 0.00, with z along the axis of Vzz; Au2's d orbitals hold 9.72 electrons, and dxy + dx²−y² − (dxz + dyz)/2 − dz² is 0.00, with z along the axis of Vzz. These counts move charge from anions to cations, so they compare only between sites with like neighbours, and to about 0.03 electron. A positive imbalance makes Vzz more positive, but uneven p orbitals, which aren't counted, often outweigh it.", "The gradient at Pd is what is left of large parts that cancel. In our repeats of gradients over 0.3 × 10²¹ V/m² that passed our other checks, our DFT code's and VASP's sizes differed by over a quarter at 3 of 36 sites of Pd.", "The gradient at Au1 and Au2 is less sure than the known error says. Those of linear gold(I) were 11 to 38% too small, and those of square-planar gold(III) up to 1.9 mm/s off, most of all where the measured one is near zero.", "At Ba1, Ba2, Rh and Pd, a coarser mesh of k-points may change the gradient by up to a quarter, or by 0.04 × 10²¹ V/m² where it is small.", "At Rh the asymmetry comes out as 0.00. Only Vzz is given as a value, and it shows only that the gradient is near zero, since in a metal so small a one may be mostly the k-mesh's noise.", "Where the asymmetry is near 1, Vzz's sign and axis say little."]}, "run_times": {"this_property": ["Our DFT code, r²SCAN single point with electric field gradients (10 atoms, 11×11×11 k-mesh): 77 s on 16 vCPUs (Intel Xeon).", "Our DFT code, r²SCAN single point with electric field gradients on a coarser k-mesh as a check (10 atoms, 448 k-points): 70 s on 4 vCPUs (Intel Xeon).", "Our DFT code, r²SCAN single point (10 atoms, 245 k-points): 24 s on 16 vCPUs (AMD EPYC).", "Together these used 32 vCPU-minutes."]}}